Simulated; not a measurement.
{"formula": "MgFeP2O7", "space_group": "P-1", "property": "relaxed structure and formation energy", "method": {"name": "r²SCAN+U (U = 2.5 eV on Fe)", "program": "dft", "known_error": "On oxides and halides with a U in our tests, it missed measured formation enthalpies by 0.03 eV per atom and volumes by 1% on average. Its competing phases and elements may have used any of our builds. Put on one zero, their energies agreed within 0.13 meV per atom in nine of ten, but about one magnetic run in fifty ended in another state."}, "notes": ["A learned potential took the relaxation's first steps, and DFT finished it. No distortion of lower symmetry was looked for, except any that an order of spins or orbitals brings, so the crystal may be unstable against one.", "The hull is built from a list of measured and predicted phases of these elements, in the same method. Most of those were relaxed by a learned potential and then loosely by DFT, which in a few left the potential's cell as it was.", "The energies of the metals with a U, and of O₂, F₂ and Cl₂, each have a shift that is fitted to measured formation enthalpies.", "A label such as P1 counts that element's sites, in the structure's order.", "The formation energy is relative to hcp Mg, Fe's fitted energy, black P (measured enthalpies usually start from red P or else from white P, which lies higher) and O₂'s fitted energy.", "Its gap is called direct or indirect in the zone of the magnetic cell, which is twice as large as the crystal's primitive cell and folds its bands.", "In our tests on oxides, the gap in r²SCAN with a U missed measured ones by 0.5 eV on average, and was about as often too wide as too narrow.", "r²SCAN+U can choose the wrong magnetic order, or give one to a crystal that really has none."], "caution": "Some of these results are doubtful; see the notes after them.", "values": {"formation_energy_eV_per_atom": -2.52, "energy_above_hull_meV_per_atom": 31, "band_gap_eV": 3.59, "gap_is_direct": true, "least_direct_gap_eV": 3.59, "density_g_per_cm3": 3.32, "volume_Å3_per_atom": 11.55, "magnetic_order": "antiferromagnetic", "kind_of_order_is_decided_in_this_method": true, "net_moment_μB_per_formula_unit": 0.0, "dimensions_of_bonding": 3, "is_polar": false, "nearest_neighbours_Å": {"P–O": 1.5, "Fe–O": 1.96, "Mg–O": 1.99}, "neighbours": {"Mg": "5 O at 1.99 to 2.10 Å [MgO₅ trigonal bipyramid]", "Fe": "5 O at 1.96 to 2.27 Å [distorted FeO₅ square pyramid]", "P1 and P2": "4 O at 1.50 to 1.62 Å", "O1": "1 P at 1.52 Å and 2 Mg at 2.03 and 2.09 Å", "O2": "2 P at 1.59 and 1.62 Å (134° apart)", "O3 and O7": "1 P at 1.53 to 1.54 Å, 1 Fe at 2.05 to 2.27 Å and 1 Mg at 2.08 to 2.10 Å", "O4": "1 P at 1.50 Å and 1 Mg at 1.99 Å", "O5": "1 P at 1.51 Å and 1 Fe at 1.96 Å (P–O–Fe 140°)", "O6": "1 P at 1.52 Å and 2 Fe at 2.10 and 2.16 Å"}, "shortest_distances_of_other_pairs_Å": {"Mg–Mg": 3.17, "Fe–Fe": 3.3, "Mg–Fe": 3.38}, "lowest_mixture_of_other_formulas": [{"formula": "Fe2P2O7", "space_group": "P2_1/c", "share_of_atoms": 0.5, "formation_energy_eV_per_atom": -2.231, "structure_is_from": "the Materials Project"}, {"formula": "Mg2P2O7", "space_group": "P2_1/c", "share_of_atoms": 0.5, "formation_energy_eV_per_atom": -2.866, "structure_is_from": "the Materials Project"}], "energy_above_that_mixture_meV_per_atom": 28}, "structure": {"cell": {"a": 6.145, "b": 6.7, "c": 7.012, "alpha": 77.73, "beta": 64.78, "gamma": 79.95}, "sites": [["Mg", "2i", 0.1946, 0.1619, 0.3814], ["Fe", "2i", 0.4091, 0.3073, 0.6968], ["P", "2i", 0.1426, 0.635, 0.195], ["P", "2i", 0.2661, 0.8195, 0.7435], ["O", "2i", 0.0949, 0.9242, 0.6394], ["O", "2i", 0.0954, 0.7547, 0.9871], ["O", "2i", 0.1123, 0.3299, 0.629], ["O", "2i", 0.2169, 0.4137, 0.167], ["O", "2i", 0.3204, 0.7485, 0.2164], ["O", "2i", 0.4041, 0.6287, 0.6467], ["O", "2i", 0.4455, 0.9607, 0.7274]], "relaxed_in": "r²SCAN+U (U = 2.5 eV on Fe)", "before_relaxation": {"source": "a calculated one from the Materials Project", "space_group": "P-1", "cell": {"a": 6.219, "b": 6.79, "c": 7.122, "alpha": 77.24, "beta": 65.09, "gamma": 80.02}, "sites": [["Mg", "2i", 0.1923, 0.1637, 0.3851], ["Fe", "2i", 0.4118, 0.3072, 0.6946], ["P", "2i", 0.1427, 0.6353, 0.1939], ["P", "2i", 0.269, 0.8188, 0.7422], ["O", "2i", 0.0971, 0.9228, 0.6386], ["O", "2i", 0.0997, 0.7534, 0.9838], ["O", "2i", 0.1111, 0.3275, 0.6344], ["O", "2i", 0.2131, 0.4143, 0.1708], ["O", "2i", 0.3196, 0.7479, 0.2158], ["O", "2i", 0.4065, 0.6295, 0.6469], ["O", "2i", 0.4479, 0.9604, 0.7251]]}}, "notes_on_the_results": {"notes": ["Through its 5 O, Mg shares an edge with 1 Mg, and corners with 2 Fe and 5 P. Through its 5 O, Fe shares an edge with 1 Fe, and corners with 2 Mg and 5 P. Through its 4 O, P1 shares corners with 2 Mg, 2 Fe and 1 P (P–O–P 134°). Through its 4 O, P2 shares corners with 3 Mg, 3 Fe and 1 P (P–O–P 134°).", "The crystal lies 31 meV per atom above another structure of this formula, one from the Materials Project in space group P-1 too but with its atoms arranged differently. That structure has a formation energy of −2.551 eV per atom and 11.0 Å³ per atom, and is listed with 22 atoms in its primitive cell. On its own mesh of k-points, that structure's gap is 3.6 eV in r²SCAN+U (a full calculation may find another magnetic order, and a gap that differs by about 1 eV).", "Occupations of the d shells' natural orbitals, out of 1 for each spin, with U = 2.5 eV on Fe: Fe, majority 1.00 × 3, 0.99 × 2 and minority 0.99, 0.12, 0.05, 0.04, 0.03.", "The electrons with a U may settle in several states, and this is the lowest that a search found in this cell."]}, "run_times": {"relaxation_and_ground_state": ["The learned potential PET-OMat, first guess at the structure, which DFT may not use (22 atoms): 12 s on 4 vCPUs (AMD EPYC).", "r²SCAN+U single point, 28 runs (spin-polarised): from 7 s (22 atoms, 48 k-points, light settings) to 74 s (44 atoms, 90 k-points) on 16 vCPUs (AMD EPYC), summing to 7.7 min.", "r²SCAN+U single point (22 atoms, 48 k-points, light settings): 15 s on 4 vCPUs (AMD EPYC).", "r²SCAN+U search for the lowest filling of the orbitals (22 atoms, 12 k-points, spin-polarised, light settings): 56 s on 4 vCPUs (AMD EPYC).", "r²SCAN+U search for the lowest filling of the orbitals (44 atoms, 8 k-points, spin-polarised, light settings): 18 s on 16 vCPUs (AMD EPYC).", "r²SCAN+U relaxation (22 atoms, 48 k-points, spin-polarised, 7 steps): 25 s on 16 vCPUs (AMD EPYC).", "r²SCAN+U single point with band energies, 2 runs (44 atoms, 90 k-points, spin-polarised): 79 s (bands at 36 k-points) and 1.9 min (bands at 107 k-points) on 16 vCPUs (AMD EPYC).", "Together these used 3.2 vCPU-hours."]}}